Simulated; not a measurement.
{"formula": "K3CeCl6", "space_group": "R-3", "property": "band gap", "method": {"name": "HSE06, without phonons or spin–orbit coupling", "program": "dft", "known_error": "We have no test on such magnets, and in our tests on 44 magnetic insulators of 3d metals HSE06 missed the measured gap by 0.7 eV on average."}, "notes": ["Coordinates of k are in the reciprocal axes of the conventional cell.", "The remaining notes are on the crystal's structure and ground state.", "r²SCAN+U can choose the wrong magnetic order, or give one to a crystal that really has none."], "caution": "Some of these results are doubtful; see the notes after them.", "structure": {"cell": {"a": 12.77, "c": 15.107}, "sites": [["K", "18f", 0.0469, 0.2711, 0.2033], ["Ce", "3a", 0, 0, 0], ["Ce", "3b", 0, 0, 0.5], ["Cl", "18f", 0.0232, 0.1946, 0.402], ["Cl", "18f", 0.0304, 0.186, 0.8895]], "relaxed_in": "r²SCAN+U (U = 1 eV on Ce)", "starting_structure": "a calculated one from the Alexandria database"}, "values": {"band_gap_eV": 4.83, "gap_type": "direct", "valence_top_at": "zone-boundary point k = (0.5, 0.5, 0)", "conduction_bottom_at": "zone-boundary point k = (0.5, 0.5, 0)", "least_direct_gap_eV": 4.83, "sizes_of_the_largest_moments_within_atomic_spheres_μB": {"Ce": 0.98}}, "ground_state": {"method": "r²SCAN+U", "program": "dft", "energy_above_hull_meV_per_atom": 30, "band_gap_eV": 2.13, "magnetic_order": "ferromagnetic", "kind_of_order_is_decided_in_this_method": false}, "notes_on_the_results": {"notes": ["Both edges belong to the majority spin.", "The valence bands are as high at the zone-boundary point k = (0, 1, 0.5), to within 0.01 eV.", "HSE06's state is the lower of two that were found with the d or f orbitals filled differently, by 63 meV per atom.", "The remaining notes are on the crystal's structure and ground state.", "The magnetic order is undecided, since the lowest states are too close to rank with confidence. The spins lie 7.6 Å or more apart and hardly couple, so they would be paramagnetic at all but the lowest temperatures."]}, "run_times": {"this_property": ["HSE06 single point with band energies, 2 runs (20 atoms, 3×3×3 k-mesh, bands at 3 k-points, spin-polarised): 6.0 to 7.5 min each on 32 vCPUs (Intel Xeon).", "PBEsol+U single point, 2 runs (20 atoms, 4 k-points, spin-polarised): 17 to 24 s each on 4 vCPUs (Intel Xeon).", "PBEsol+U search for the lowest filling of the orbitals (20 atoms, 4 k-points, spin-polarised, light settings): 1.8 min on 4 vCPUs (Intel Xeon).", "Together these used 7.4 vCPU-hours."]}}